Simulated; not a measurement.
{"formula": "MnSeO4", "space_group": "Pnma", "property": "shifts of the vibrations at Γ with pressure", "method": {"name": "harmonic modes at Γ, from force constants by displacements in r²SCAN+U, in cells with 2% less and more volume, with the shape and atoms relaxed, in the same magnetic order", "program": "The DFT code, with our own scripts for the modes and their slopes", "known_error": "We haven't tested a magnet's slopes against measurement, but in 14 insulators without moments, half of 62 measured slopes, all under 10 cm⁻¹ per GPa, were met within 0.4."}, "notes": ["A Grüneisen parameter is −d ln ν/d ln V, and a slope is that times the frequency over the bulk modulus, both at zero pressure and 0 K.", "Under 50 cm⁻¹ neither a Grüneisen parameter nor a slope counts as a value, since a small error in the forces can change them much.", "In our tests, two codes' Grüneisen parameters differed by up to 0.15 for lines above 170 cm⁻¹, and mostly by up to 0.4 for those from 90 to 150, and none under 90 was compared. For a line near 90 cm⁻¹ that pressure softens fast, they were −5.9 and −4.4.", "Polar modes are taken at their transverse frequencies.", "The remaining notes are on the crystal's structure and ground state.", "In our tests on oxides of divalent Mn or Ni, the gap in r²SCAN with a U was mostly too narrow, by up to 1.8 eV.", "r²SCAN+U can choose the wrong magnetic order, or give one to a crystal that really has none."], "values": {"highest_mode_slope_cm-1_per_GPa": 4.6, "highest_mode_gruneisen_parameter": 0.29, "least_gruneisen_parameter_of_modes_from_50_cm-1": -1.2, "modes": [{"frequency_cm-1": 48, "symmetry": "B3u", "allowed_in": "infrared", "gruneisen_parameter": null, "slope_cm-1_per_GPa": null, "kinetic_energy_and_motion": "O 38%, Se 36%, Mn 26%; shifts SeO₄ groups"}, {"frequency_cm-1": 66, "symmetry": "Au", "allowed_in": "neither Raman nor infrared", "gruneisen_parameter": 4.0, "slope_cm-1_per_GPa": 4.5, "kinetic_energy_and_motion": "Mn 86%"}, {"frequency_cm-1": 74, "symmetry": "B2u", "allowed_in": "infrared", "gruneisen_parameter": 6.4, "slope_cm-1_per_GPa": 8.1, "kinetic_energy_and_motion": "Mn 94%"}, {"frequency_cm-1": 84, "symmetry": "B3g", "allowed_in": "Raman", "gruneisen_parameter": 1.2, "slope_cm-1_per_GPa": 1.7, "kinetic_energy_and_motion": "Se 55%, O 45%; shifts SeO₄ groups"}, {"frequency_cm-1": 95, "symmetry": "Au", "allowed_in": "neither Raman nor infrared", "gruneisen_parameter": 0.4, "slope_cm-1_per_GPa": 0.7, "kinetic_energy_and_motion": "Mn 56%, O 33%"}, {"frequency_cm-1": 100, "symmetry": "B1u", "allowed_in": "infrared", "gruneisen_parameter": -1.2, "slope_cm-1_per_GPa": -2.1, "kinetic_energy_and_motion": "O 68%, Se 21%"}, {"frequency_cm-1": 107, "symmetry": "B1g", "allowed_in": "Raman", "gruneisen_parameter": 1.0, "slope_cm-1_per_GPa": 1.9, "kinetic_energy_and_motion": "Se 52%, O 48%; shifts SeO₄ groups"}, {"frequency_cm-1": 112, "symmetry": "Ag", "allowed_in": "Raman", "gruneisen_parameter": 2.1, "slope_cm-1_per_GPa": 4.0, "kinetic_energy_and_motion": "Se 51%, O 49%; shifts SeO₄ groups"}, {"frequency_cm-1": 118, "symmetry": "Au", "allowed_in": "neither Raman nor infrared", "gruneisen_parameter": 3.4, "slope_cm-1_per_GPa": 6.9, "kinetic_energy_and_motion": "O 40%, Se 40%, Mn 21%; shifts SeO₄ groups"}, {"frequency_cm-1": 118, "symmetry": "B3u", "allowed_in": "infrared", "gruneisen_parameter": 2.2, "slope_cm-1_per_GPa": 4.5, "kinetic_energy_and_motion": "Mn 69%, O 28%"}, {"frequency_cm-1": 123, "symmetry": "Au", "allowed_in": "neither Raman nor infrared", "gruneisen_parameter": 0.3, "slope_cm-1_per_GPa": 0.7, "kinetic_energy_and_motion": "Mn 50%, O 50%"}, {"frequency_cm-1": 128, "symmetry": "B2u", "allowed_in": "infrared", "gruneisen_parameter": 0.2, "slope_cm-1_per_GPa": 0.4, "kinetic_energy_and_motion": "Mn 49%, O 45%"}, {"frequency_cm-1": 136, "symmetry": "B2g", "allowed_in": "Raman", "gruneisen_parameter": 1.6, "slope_cm-1_per_GPa": 3.7, "kinetic_energy_and_motion": "O 66%, Se 34%; shifts SeO₄ groups"}, {"frequency_cm-1": 139, "symmetry": "B1u", "allowed_in": "infrared", "gruneisen_parameter": 0.5, "slope_cm-1_per_GPa": 1.3, "kinetic_energy_and_motion": "O 39%, Mn 37%, Se 24%"}, {"frequency_cm-1": 150, "symmetry": "B2g", "allowed_in": "Raman", "gruneisen_parameter": 1.1, "slope_cm-1_per_GPa": 3.0, "kinetic_energy_and_motion": "O 79%, Se 21%; turns SeO₄ groups"}, {"frequency_cm-1": 153, "symmetry": "Ag", "allowed_in": "Raman", "gruneisen_parameter": 1.0, "slope_cm-1_per_GPa": 2.7, "kinetic_energy_and_motion": "Se 56%, O 44%; shifts SeO₄ groups"}, {"frequency_cm-1": 156, "symmetry": "B2u", "allowed_in": "infrared", "gruneisen_parameter": 1.5, "slope_cm-1_per_GPa": 4.1, "kinetic_energy_and_motion": "O 56%, Mn 41%"}, {"frequency_cm-1": 161, "symmetry": "B1u", "allowed_in": "infrared", "gruneisen_parameter": 2.2, "slope_cm-1_per_GPa": 6.2, "kinetic_energy_and_motion": "Mn 60%, O 32%"}, {"frequency_cm-1": 185, "symmetry": "B2u", "allowed_in": "infrared", "gruneisen_parameter": 1.91, "slope_cm-1_per_GPa": 6.1, "kinetic_energy_and_motion": "O 48%, Mn 45%"}, {"frequency_cm-1": 190, "symmetry": "Au", "allowed_in": "neither Raman nor infrared", "gruneisen_parameter": 1.82, "slope_cm-1_per_GPa": 5.9, "kinetic_energy_and_motion": "O 61%, Mn 38%"}, {"frequency_cm-1": 191, "symmetry": "B2g", "allowed_in": "Raman", "gruneisen_parameter": 0.94, "slope_cm-1_per_GPa": 3.1, "kinetic_energy_and_motion": "Se 61%, O 39%; shifts SeO₄ groups"}, {"frequency_cm-1": 191, "symmetry": "Ag", "allowed_in": "Raman", "gruneisen_parameter": 0.89, "slope_cm-1_per_GPa": 2.9, "kinetic_energy_and_motion": "O 98%; turns SeO₄ groups"}, {"frequency_cm-1": 192, "symmetry": "B3u", "allowed_in": "infrared", "gruneisen_parameter": 0.7, "slope_cm-1_per_GPa": 2.3, "kinetic_energy_and_motion": "O 81%; turns SeO₄ groups"}, {"frequency_cm-1": 202, "symmetry": "B1g", "allowed_in": "Raman", "gruneisen_parameter": 2.28, "slope_cm-1_per_GPa": 7.9, "kinetic_energy_and_motion": "O 99%; turns SeO₄ groups"}, {"frequency_cm-1": 207, "symmetry": "B3g", "allowed_in": "Raman", "gruneisen_parameter": 1.92, "slope_cm-1_per_GPa": 6.8, "kinetic_energy_and_motion": "O 97%; turns SeO₄ groups"}, {"frequency_cm-1": 209, "symmetry": "B1u", "allowed_in": "infrared", "gruneisen_parameter": 2.14, "slope_cm-1_per_GPa": 7.7, "kinetic_energy_and_motion": "Mn 78%, O 21%"}, {"frequency_cm-1": 232, "symmetry": "B3u", "allowed_in": "infrared", "gruneisen_parameter": 1.78, "slope_cm-1_per_GPa": 7.1, "kinetic_energy_and_motion": "Mn 87%; stretches Mn–O"}, {"frequency_cm-1": 245, "symmetry": "B3g", "allowed_in": "Raman", "gruneisen_parameter": 1.6, "slope_cm-1_per_GPa": 6.8, "kinetic_energy_and_motion": "O 99%; turns SeO₄ groups"}, {"frequency_cm-1": 257, "symmetry": "B3u", "allowed_in": "infrared", "gruneisen_parameter": 0.24, "slope_cm-1_per_GPa": 1.1, "kinetic_energy_and_motion": "Mn 54%, O 39%"}, {"frequency_cm-1": 270, "symmetry": "B1u", "allowed_in": "infrared", "gruneisen_parameter": 0.17, "slope_cm-1_per_GPa": 0.8, "kinetic_energy_and_motion": "Mn 58%, O 26%, Se 16%"}, {"frequency_cm-1": 279, "symmetry": "B1g", "allowed_in": "Raman", "gruneisen_parameter": 0.98, "slope_cm-1_per_GPa": 4.7, "kinetic_energy_and_motion": "O 89%; turns SeO₄ groups"}, {"frequency_cm-1": 292, "symmetry": "Au", "allowed_in": "neither Raman nor infrared", "gruneisen_parameter": 1.09, "slope_cm-1_per_GPa": 5.5, "kinetic_energy_and_motion": "O 65%, Mn 35%; stretches Mn–O"}, {"frequency_cm-1": 304, "symmetry": "B2u", "allowed_in": "infrared", "gruneisen_parameter": 1.1, "slope_cm-1_per_GPa": 5.8, "kinetic_energy_and_motion": "O 67%, Mn 33%; stretches Mn–O"}, {"frequency_cm-1": 316, "symmetry": "Ag", "allowed_in": "Raman", "gruneisen_parameter": -0.08, "slope_cm-1_per_GPa": -0.4, "kinetic_energy_and_motion": "O 91%; bends SeO₄ groups"}, {"frequency_cm-1": 341, "symmetry": "B2g", "allowed_in": "Raman", "gruneisen_parameter": 0.07, "slope_cm-1_per_GPa": 0.4, "kinetic_energy_and_motion": "O 95%; bends SeO₄ groups"}, {"frequency_cm-1": 342, "symmetry": "B1u", "allowed_in": "infrared", "gruneisen_parameter": 0.1, "slope_cm-1_per_GPa": 0.6, "kinetic_energy_and_motion": "O 77%, Se 15%; bends SeO₄ groups"}, {"frequency_cm-1": 348, "symmetry": "B3u", "allowed_in": "infrared", "gruneisen_parameter": 0.14, "slope_cm-1_per_GPa": 0.8, "kinetic_energy_and_motion": "O 60%, Se 20%, Mn 20%; bends SeO₄ groups"}, {"frequency_cm-1": 375, "symmetry": "B1g", "allowed_in": "Raman", "gruneisen_parameter": 0.87, "slope_cm-1_per_GPa": 5.6, "kinetic_energy_and_motion": "O 96%; bends SeO₄ groups"}, {"frequency_cm-1": 380, "symmetry": "Ag", "allowed_in": "Raman", "gruneisen_parameter": 0.09, "slope_cm-1_per_GPa": 0.6, "kinetic_energy_and_motion": "O 81%, Se 19%; bends SeO₄ groups"}, {"frequency_cm-1": 381, "symmetry": "B2u", "allowed_in": "infrared", "gruneisen_parameter": 1.02, "slope_cm-1_per_GPa": 6.7, "kinetic_energy_and_motion": "O 93%; bends SeO₄ groups"}, {"frequency_cm-1": 381, "symmetry": "B1u", "allowed_in": "infrared", "gruneisen_parameter": 0.29, "slope_cm-1_per_GPa": 1.9, "kinetic_energy_and_motion": "O 71%, Se 25%; bends SeO₄ groups"}, {"frequency_cm-1": 383, "symmetry": "B3u", "allowed_in": "infrared", "gruneisen_parameter": 0.1, "slope_cm-1_per_GPa": 0.7, "kinetic_energy_and_motion": "O 75%, Se 20%; bends SeO₄ groups"}, {"frequency_cm-1": 384, "symmetry": "Au", "allowed_in": "neither Raman nor infrared", "gruneisen_parameter": 1.21, "slope_cm-1_per_GPa": 8.0, "kinetic_energy_and_motion": "O 87%; bends SeO₄ groups"}, {"frequency_cm-1": 386, "symmetry": "B2g", "allowed_in": "Raman", "gruneisen_parameter": 0.01, "slope_cm-1_per_GPa": 0.0, "kinetic_energy_and_motion": "O 87%; bends SeO₄ groups"}, {"frequency_cm-1": 387, "symmetry": "Ag", "allowed_in": "Raman", "gruneisen_parameter": 0.24, "slope_cm-1_per_GPa": 1.6, "kinetic_energy_and_motion": "O 76%, Se 24%; bends SeO₄ groups"}, {"frequency_cm-1": 393, "symmetry": "B3u", "allowed_in": "infrared", "gruneisen_parameter": 0.4, "slope_cm-1_per_GPa": 2.7, "kinetic_energy_and_motion": "O 76%, Se 20%; bends SeO₄ groups"}, {"frequency_cm-1": 395, "symmetry": "B3g", "allowed_in": "Raman", "gruneisen_parameter": 0.86, "slope_cm-1_per_GPa": 5.9, "kinetic_energy_and_motion": "O 98%; bends SeO₄ groups"}, {"frequency_cm-1": 400, "symmetry": "B2g", "allowed_in": "Raman", "gruneisen_parameter": 0.27, "slope_cm-1_per_GPa": 1.8, "kinetic_energy_and_motion": "O 77%, Se 23%; bends SeO₄ groups"}, {"frequency_cm-1": 419, "symmetry": "B1u", "allowed_in": "infrared", "gruneisen_parameter": 0.29, "slope_cm-1_per_GPa": 2.1, "kinetic_energy_and_motion": "O 75%; bends SeO₄ groups"}, {"frequency_cm-1": 456, "symmetry": "B3g", "allowed_in": "Raman", "gruneisen_parameter": 0.32, "slope_cm-1_per_GPa": 2.5, "kinetic_energy_and_motion": "O 80%, Se 20%; bends SeO₄ groups"}, {"frequency_cm-1": 466, "symmetry": "B2u", "allowed_in": "infrared", "gruneisen_parameter": 0.44, "slope_cm-1_per_GPa": 3.5, "kinetic_energy_and_motion": "O 74%, Se 20%; bends SeO₄ groups"}, {"frequency_cm-1": 487, "symmetry": "B1g", "allowed_in": "Raman", "gruneisen_parameter": 0.44, "slope_cm-1_per_GPa": 3.6, "kinetic_energy_and_motion": "O 89%; bends SeO₄ groups"}, {"frequency_cm-1": 493, "symmetry": "Au", "allowed_in": "neither Raman nor infrared", "gruneisen_parameter": 0.4, "slope_cm-1_per_GPa": 3.4, "kinetic_energy_and_motion": "O 80%; bends SeO₄ groups"}, {"frequency_cm-1": 775, "symmetry": "Ag", "allowed_in": "Raman", "gruneisen_parameter": 0.38, "slope_cm-1_per_GPa": 5.1, "kinetic_energy_and_motion": "O 82%, Se 18%; stretches Se–O antisymmetrically"}, {"frequency_cm-1": 780, "symmetry": "B1u", "allowed_in": "infrared", "gruneisen_parameter": 0.25, "slope_cm-1_per_GPa": 3.4, "kinetic_energy_and_motion": "O 88%; stretches Se–O"}, {"frequency_cm-1": 781, "symmetry": "B3u", "allowed_in": "infrared", "gruneisen_parameter": 0.39, "slope_cm-1_per_GPa": 5.2, "kinetic_energy_and_motion": "O 81%, Se 19%; stretches Se–O antisymmetrically"}, {"frequency_cm-1": 789, "symmetry": "B2g", "allowed_in": "Raman", "gruneisen_parameter": 0.22, "slope_cm-1_per_GPa": 2.9, "kinetic_energy_and_motion": "O 89%; stretches Se–O"}, {"frequency_cm-1": 801, "symmetry": "Ag", "allowed_in": "Raman", "gruneisen_parameter": 0.21, "slope_cm-1_per_GPa": 2.9, "kinetic_energy_and_motion": "O 86%; stretches Se–O"}, {"frequency_cm-1": 807, "symmetry": "B3u", "allowed_in": "infrared", "gruneisen_parameter": 0.19, "slope_cm-1_per_GPa": 2.7, "kinetic_energy_and_motion": "O 88%; stretches Se–O"}, {"frequency_cm-1": 822, "symmetry": "B1u", "allowed_in": "infrared", "gruneisen_parameter": 0.27, "slope_cm-1_per_GPa": 3.8, "kinetic_energy_and_motion": "O 80%, Se 19%; stretches Se–O antisymmetrically"}, {"frequency_cm-1": 847, "symmetry": "B2g", "allowed_in": "Raman", "gruneisen_parameter": 0.3, "slope_cm-1_per_GPa": 4.4, "kinetic_energy_and_motion": "O 85%, Se 15%; stretches Se–O"}, {"frequency_cm-1": 865, "symmetry": "Ag", "allowed_in": "Raman", "gruneisen_parameter": 0.21, "slope_cm-1_per_GPa": 3.1, "kinetic_energy_and_motion": "O 92%; stretches Se–O"}, {"frequency_cm-1": 873, "symmetry": "B1u", "allowed_in": "infrared", "gruneisen_parameter": 0.19, "slope_cm-1_per_GPa": 2.9, "kinetic_energy_and_motion": "O 91%; stretches Se–O"}, {"frequency_cm-1": 883, "symmetry": "B3u", "allowed_in": "infrared", "gruneisen_parameter": 0.19, "slope_cm-1_per_GPa": 2.9, "kinetic_energy_and_motion": "O 89%; stretches Se–O"}, {"frequency_cm-1": 889, "symmetry": "B2u", "allowed_in": "infrared", "gruneisen_parameter": 0.3, "slope_cm-1_per_GPa": 4.6, "kinetic_energy_and_motion": "O 81%, Se 19%; stretches Se–O antisymmetrically"}, {"frequency_cm-1": 898, "symmetry": "Au", "allowed_in": "neither Raman nor infrared", "gruneisen_parameter": 0.3, "slope_cm-1_per_GPa": 4.7, "kinetic_energy_and_motion": "O 79%, Se 21%; stretches Se–O antisymmetrically"}, {"frequency_cm-1": 904, "symmetry": "B3g", "allowed_in": "Raman", "gruneisen_parameter": 0.3, "slope_cm-1_per_GPa": 4.6, "kinetic_energy_and_motion": "O 80%, Se 20%; stretches Se–O antisymmetrically"}, {"frequency_cm-1": 906, "symmetry": "B2g", "allowed_in": "Raman", "gruneisen_parameter": 0.24, "slope_cm-1_per_GPa": 3.7, "kinetic_energy_and_motion": "O 84%, Se 16%; stretches Se–O antisymmetrically"}, {"frequency_cm-1": 922, "symmetry": "B1g", "allowed_in": "Raman", "gruneisen_parameter": 0.29, "slope_cm-1_per_GPa": 4.6, "kinetic_energy_and_motion": "O 78%, Se 22%; stretches Se–O antisymmetrically"}], "bulk_modulus_GPa": 58, "percent_change_of_axes_for_1_percent_of_volume": {"a": 0.07, "b": 0.46, "c": 0.47}}, "structure": {"cell": {"a": 9.292, "b": 7.007, "c": 4.998}, "sites": [["Mn", "4a", 0, 0, 0], ["Se", "4c", 0.181, 0.25, 0.4815], ["O", "4c", 0.1236, 0.25, 0.7954], ["O", "4c", 0.3603, 0.25, 0.4575], ["O", "8d", 0.1263, 0.0541, 0.3363]], "relaxed_in": "r²SCAN+U (U = 1.7 eV on Mn)", "starting_structure": "a measured one from the Crystallography Open Database"}, "ground_state": {"method": "r²SCAN+U", "program": "dft", "energy_above_hull_meV_per_atom": 61, "magnetic_order": "antiferromagnetic"}, "notes_on_the_results": {"notes": ["A separate calculation of its harmonic spectrum, by frozen waves, found no imaginary mode at its own wavevectors."]}, "run_times": {"this_property": ["r²SCAN+U relaxation in a fixed cell, 6 runs (24 atoms, 120 k-points, spin-polarised): from 36 s (2 steps) to 66 s (5 steps) on 16 vCPUs (AMD EPYC), summing to 5.3 min.", "r²SCAN+U finite-difference Γ-point phonons with their ground state, 3 runs (24 atoms, 48 k-points, spin-polarised): 7.0 to 8.5 min each on 16 vCPUs (AMD EPYC), summing to 24 min.", "Together these used 7.7 vCPU-hours."]}}